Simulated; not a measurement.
{"material": "amorphous SiO₂/largely crystalline HfO₂ with an oxide layer of Tc", "family": "dipole layers between amorphous silica and largely crystalline hafnia", "design": {"dopant": "Tc", "codopant": null, "share": 50}, "added_cations_1e14_per_cm2": {"Tc": 7.26}, "method": "Learned potentials made this structure. NEP89 quenched the two films, and PET-MAD relaxed them, and then, with every mass set to 25 u, melted the middle of the stack at 5000 K, held it at 3200 K for 4.5 ps, cooled it to 1400 K in 9 ps and then to 100 K, and relaxed it. r²SCAN at 500 eV (PAW, Γ point, dipole correction) then relaxed it for up to 12 steps, towards 0.12 eV/Å. Atoms tagged 0 stayed where the potentials put them, and those tagged 2 moved as one body. The undoped stacks' and crystalline oxides' values were calculated beforehand in the DFT code, with the same PAW files. A threshold shift is the vacuum step of a blank, which is the same stack with a layer of HfO₂, less this stack's. In trials with Tc alone, no chain of bonds joined the silica to the hafnia in 8 of 11 cells. The shift of such a cell is that of two separate faces with the oxide between them, and not of a bonded gate stack.", "check_against_measurements": "This method missed its check: for six elements, differences between mean shifts were 0.32 V off, where 0.25 was allowed and predicting no change gives 0.44. That supports a large change's direction, and not its size. The other quantities are unchecked. No measured shift was compared for Tc.", "limits": "There is no silicon channel, gate metal or fixed charge, and the layer was put at the interface by hand. The potentials have no explicit long-range electrostatics. PET-MAD's energies favour large dipoles more than r²SCAN's do, so it probably exaggerates differences between layers. The slab's free faces can set its gap. The melt's height is fixed by an assumed volume for each oxide, which the added thickness mostly repeats.", "note": "This is one small glass. Its step scatters from glass to glass by 0.6 to 1.2 V, depending on the layer, so only the mean of many is a prediction. A state's shares are as the DFT code divides it among the atoms, and another division would give other shares.", "zero_of_the_shifts": "The blank only adds HfO₂ to HfO₂, which should shift nothing, yet its vacuum step lies 0.26 ± 0.05 V from that of the stack with no layer, for an unknown cause. So the zero of these shifts is unsure by about that much, and those from the blank were mostly more negative than the measured ones.", "r2SCAN": {"vacuum_step_hafnia_less_silica_eV": 0.158, "slab_gap_eV": 1.053, "highest_filled_state_shares": {"O": 0.96, "Si": 0.0, "Hf": 0.04, "Tc": 0.0}, "lowest_empty_state_shares": {"O": 0.51, "Si": 0.01, "Hf": 0.01, "Tc": 0.48}, "threshold_shift_V": -1.86, "largest_force_left_eV_per_angstrom": 2.069, "dopants": {"Tc": {"effective_coordination_number": 3.95, "oxygen_bond_angstrom": 1.726, "share_of_its_oxygens_on_Si": 0.06, "share_of_its_oxygens_on_Hf": 0.42}}, "Si_O_Si_bridges": 47, "oxygens_on_one_Si": 2, "O_O_bonds": 0}, "structure_from_the_learned_potentials": {"cell_angstrom": [10.5, 10.5, 32.0], "elements": "O O O O O Si Si Si Si O Si Si O O O O O O O O Si Si O O Si Si O O O O Si O O Si Si O O Si O O Si Si Si Si O Si O O O O O O Si Si O O O Si O O O O O Si O O O O O Si O O Hf O Hf Hf Hf Hf O O O O O O O O O O O Hf O O O O O O O O O O O O O O Hf Hf Hf O O O O O Hf Hf Hf O O O O O Hf Hf Hf Hf Hf Hf O Hf O Hf Hf O O O O O Hf Hf O O Hf O O O Tc O O O O O O O O O O O Tc Tc O O Tc O O O Tc O O O Tc O O O Tc O O O O O Tc O", "tags": "011010011110010011100101011000111100001111111011100001110000000000111001221111211121211221222121121212211212212121211212122122221122111121222112111111111111111111111111111111111111", "positions_angstrom": [[1.5, 6.109, 8.433], [10.214, 2.242, 11.477], [0.256, 10.118, 11.55], [9.453, 1.032, 5.106], [10.29, 7.617, 12.013], [4.208, 8.184, 6.112], [9.647, 2.476, 5.901], [9.344, 6.464, 11.418], [0.836, 8.589, 11.244], [3.818, 9.38, 10.322], [7.633, 4.09, 9.383], [3.072, 6.487, 8.3], [7.533, 4.379, 7.803], [9.786, 4.971, 11.941], [8.498, 3.562, 5.488], [2.8, 2.696, 7.426], [2.403, 1.695, 9.78], [1.36, 3.951, 10.64], [5.232, 7.41, 11.462], [9.347, 2.106, 7.464], [7.524, 4.675, 6.216], [10.259, 3.773, 10.937], [7.769, 8.031, 7.545], [3.964, 3.522, 11.153], [6.704, 9.218, 7.575], [0.231, 7.07, 8.786], [7.808, 6.8, 11.826], [3.265, 4.152, 5.341], [8.193, 6.123, 5.832], [9.105, 8.671, 5.305], [2.493, 2.824, 10.953], [6.138, 2.524, 12.407], [9.341, 0.54, 9.57], [6.831, 1.65, 11.227], [9.963, 10.041, 5.618], [0.976, 9.902, 5.098], [5.645, 8.907, 6.39], [2.952, 1.328, 8.29], [5.748, 0.541, 10.828], [2.274, 2.128, 12.398], [6.36, 6.206, 11.389], [3.75, 7.86, 10.881], [9.647, 0.759, 11.14], [5.024, 3.69, 12.382], [9.592, 6.475, 9.788], [2.338, 2.895, 5.869], [8.14, 0.849, 11.773], [3.601, 6.683, 9.791], [6.76, 5.309, 10.061], [3.351, 7.867, 7.465], [0.69, 3.065, 5.737], [9.98, 10.101, 7.24], [4.397, 5.188, 5.979], [5.007, 10.234, 9.674], [5.969, 9.134, 9.0], [8.215, 6.673, 21.148], [5.934, 4.643, 5.776], [2.359, 10.478, 5.713], [3.961, 5.355, 7.548], [3.424, 9.337, 5.292], [2.252, 0.192, 7.346], [2.692, 1.472, 5.119], [4.458, 0.77, 8.554], [8.807, 7.499, 6.438], [10.143, 7.243, 7.301], [4.354, 6.725, 5.364], [0.758, 8.385, 9.609], [9.224, 3.909, 9.701], [7.043, 2.662, 9.95], [9.003, 0.622, 8.022], [7.481, 0.161, 7.592], [2.316, 7.99, 11.675], [3.861, 4.972, 26.473], [5.011, 3.221, 26.898], [0.108, 10.444, 21.558], [5.393, 2.924, 21.441], [10.282, 6.478, 21.469], [2.596, 1.513, 22.789], [10.26, 3.231, 26.902], [9.171, 10.115, 22.969], [9.895, 6.595, 19.189], [1.404, 10.44, 23.159], [2.568, 3.229, 26.848], [6.605, 10.159, 23.22], [5.331, 4.972, 25.084], [7.354, 9.123, 20.909], [2.072, 9.704, 20.57], [5.33, 8.474, 25.081], [10.257, 10.23, 26.897], [5.646, 10.132, 21.373], [7.815, 10.228, 26.847], [7.857, 8.478, 24.89], [5.332, 1.476, 25.079], [9.672, 8.702, 14.934], [2.566, 10.226, 26.844], [0.76, 5.007, 20.274], [1.402, 3.162, 23.167], [2.61, 1.481, 24.889], [6.421, 3.486, 15.668], [2.608, 8.48, 24.885], [9.638, 2.989, 19.482], [5.008, 10.225, 26.894], [5.005, 6.723, 26.896], [6.714, 6.872, 23.286], [8.17, 8.3, 22.762], [1.196, 10.231, 25.371], [3.515, 3.935, 18.884], [7.859, 4.977, 24.892], [10.256, 6.727, 26.898], [1.463, 1.627, 21.088], [7.814, 6.731, 26.847], [3.184, 4.305, 21.018], [6.449, 3.225, 25.372], [7.919, 1.297, 22.845], [1.199, 3.231, 25.373], [6.745, 1.387, 21.172], [6.886, 3.13, 23.185], [7.86, 1.48, 24.891], [1.623, 7.792, 22.232], [7.818, 3.228, 26.849], [8.395, 8.049, 19.496], [3.858, 8.474, 26.47], [9.109, 8.478, 26.475], [7.543, 5.17, 22.589], [6.445, 6.724, 25.373], [9.112, 4.977, 26.476], [2.564, 6.73, 26.84], [3.864, 1.474, 26.473], [9.711, 4.71, 17.247], [0.293, 3.306, 21.342], [6.447, 10.226, 25.372], [0.08, 8.48, 25.085], [7.128, 9.591, 15.473], [4.791, 2.684, 19.571], [9.948, 8.526, 21.043], [9.556, 6.95, 23.264], [9.112, 1.48, 26.476], [4.808, 7.482, 18.737], [0.082, 1.483, 25.085], [2.61, 4.974, 24.887], [1.194, 6.728, 25.369], [6.183, 4.7, 21.261], [4.123, 8.948, 22.46], [0.08, 4.979, 25.083], [0.397, 5.272, 18.281], [8.821, 8.886, 17.67], [4.288, 1.088, 21.871], [3.89, 8.462, 17.255], [9.558, 1.775, 21.852], [9.695, 0.186, 19.59], [4.007, 3.311, 23.145], [2.664, 9.975, 13.273], [3.062, 1.526, 15.067], [5.762, 5.112, 12.424], [4.968, 5.751, 15.618], [0.464, 0.955, 14.233], [2.401, 9.499, 17.283], [8.343, 8.521, 15.952], [6.715, 7.437, 18.691], [1.392, 6.291, 17.394], [2.09, 0.959, 13.81], [1.43, 5.544, 22.649], [4.653, 9.099, 19.981], [4.045, 6.171, 22.86], [4.88, 4.091, 15.496], [10.05, 1.514, 17.116], [9.399, 4.538, 22.08], [2.735, 0.552, 17.853], [3.038, 4.854, 22.753], [1.774, 9.598, 15.723], [7.571, 1.479, 18.243], [3.9, 3.504, 16.8], [9.215, 1.544, 18.569], [3.223, 7.075, 20.241], [4.386, 5.575, 18.513], [7.774, 6.934, 15.821], [4.228, 3.665, 13.833], [1.226, 8.804, 18.272], [2.926, 8.418, 21.32], [1.542, 3.834, 18.337]]}, "structure_after_r2SCAN": {"cell_angstrom": [10.5, 10.5, 32.0], "elements": "O O O O O Si Si Si Si O Si Si O O O O O O O O Si Si O O Si Si O O O O Si O O Si Si O O Si O O Si Si Si Si O Si O O O O O O Si Si O O O Si O O O O O Si O O O O O Si O O Hf O Hf Hf Hf Hf O O O O O O O O O O O Hf O O O O O O O O O O O O O O Hf Hf Hf O O O O O Hf Hf Hf O O O O O Hf Hf Hf Hf Hf Hf O Hf O Hf Hf O O O O O Hf Hf O O Hf O O O Tc O O O O O O O O O O O Tc Tc O O Tc O O O Tc O O O Tc O O O Tc O O O O O Tc O", "tags": "011010011110010011100101011000111100001111111011100001110000000000111001221111211121211221222121121212211212212121211212122122221122111121222112111111111111111111111111111111111111", "positions_angstrom": [[1.5, 6.109, 8.433], [10.14, 2.24, 11.474], [0.286, 10.12, 11.526], [9.453, 1.032, 5.106], [10.276, 7.622, 12.002], [4.208, 8.184, 6.112], [9.647, 2.476, 5.901], [9.33, 6.46, 11.417], [0.84, 8.586, 11.242], [3.827, 9.372, 10.328], [7.632, 4.064, 9.384], [3.072, 6.487, 8.3], [7.533, 4.379, 7.803], [9.788, 4.974, 11.934], [8.498, 3.562, 5.488], [2.8, 2.696, 7.426], [2.411, 1.679, 9.79], [1.355, 3.909, 10.668], [5.214, 7.368, 11.475], [9.347, 2.106, 7.464], [7.524, 4.675, 6.216], [10.247, 3.764, 10.941], [7.769, 8.031, 7.545], [3.916, 3.406, 11.335], [6.704, 9.218, 7.575], [0.229, 7.065, 8.788], [7.786, 6.757, 11.832], [3.265, 4.152, 5.341], [8.193, 6.123, 5.832], [9.105, 8.671, 5.305], [2.449, 2.75, 11.02], [6.218, 2.518, 12.406], [9.359, 0.526, 9.562], [6.848, 1.623, 11.216], [9.963, 10.041, 5.618], [0.976, 9.902, 5.098], [5.645, 8.907, 6.39], [2.952, 1.328, 8.29], [5.733, 0.544, 10.83], [2.099, 1.991, 12.409], [6.333, 6.156, 11.419], [3.744, 7.861, 10.902], [9.64, 0.735, 11.139], [5.044, 3.615, 12.497], [9.576, 6.488, 9.785], [2.338, 2.895, 5.869], [8.129, 0.774, 11.751], [3.568, 6.695, 9.802], [6.733, 5.246, 10.095], [3.351, 7.867, 7.465], [0.69, 3.065, 5.737], [9.98, 10.101, 7.24], [4.397, 5.188, 5.979], [5.004, 10.232, 9.673], [5.972, 9.134, 9.0], [7.211, 6.142, 21.891], [5.934, 4.643, 5.776], [2.359, 10.478, 5.713], [3.961, 5.355, 7.548], [3.424, 9.337, 5.292], [2.252, 0.192, 7.346], [2.692, 1.472, 5.119], [4.458, 0.77, 8.554], [8.807, 7.499, 6.438], [10.143, 7.243, 7.301], [4.354, 6.725, 5.364], [0.779, 8.366, 9.611], [9.228, 3.926, 9.692], [7.078, 2.613, 9.923], [9.003, 0.622, 8.022], [7.481, 0.161, 7.592], [2.324, 8.046, 11.722], [2.852, 4.427, 27.222], [4.002, 2.676, 27.647], [-0.906, 9.919, 22.321], [4.356, 2.475, 22.152], [9.312, 5.945, 22.205], [1.613, 0.954, 23.537], [9.252, 2.686, 27.651], [8.142, 9.611, 23.697], [8.973, 6.088, 19.982], [0.395, 9.884, 23.886], [1.56, 2.684, 27.598], [5.568, 9.65, 23.945], [4.323, 4.427, 25.833], [6.331, 8.592, 21.646], [1.059, 9.094, 21.233], [4.322, 7.929, 25.83], [9.249, 9.685, 27.646], [4.622, 9.627, 22.104], [6.807, 9.683, 27.596], [6.849, 7.933, 25.639], [4.323, 0.93, 25.828], [8.872, 8.944, 15.893], [1.557, 9.68, 27.593], [-0.116, 4.472, 21.005], [0.436, 2.614, 23.918], [1.601, 0.936, 25.638], [6.551, 3.662, 15.883], [1.6, 7.934, 25.634], [8.877, 2.522, 20.127], [3.999, 9.679, 27.643], [3.997, 6.177, 27.645], [5.729, 6.335, 24.031], [7.162, 7.777, 23.518], [0.188, 9.686, 26.12], [2.91, 3.302, 18.848], [6.85, 4.432, 25.641], [9.248, 6.182, 27.647], [0.457, 1.064, 21.854], [6.806, 6.186, 27.596], [2.194, 3.764, 21.855], [5.441, 2.68, 26.121], [6.889, 0.791, 23.568], [0.191, 2.686, 26.122], [5.701, 0.892, 21.888], [5.876, 2.609, 23.921], [6.852, 0.935, 25.64], [0.684, 7.174, 22.831], [6.809, 2.683, 27.598], [7.322, 7.449, 20.293], [2.85, 7.928, 27.219], [8.1, 7.932, 27.224], [6.567, 4.639, 23.36], [5.437, 6.179, 26.122], [8.103, 4.432, 27.225], [1.556, 6.184, 27.589], [2.855, 0.929, 27.222], [9.21, 4.456, 17.862], [-0.659, 2.778, 22.106], [5.438, 9.681, 26.121], [-0.928, 7.934, 25.834], [6.097, 8.86, 16.285], [3.877, 2.449, 20.215], [8.94, 8.018, 21.781], [8.558, 6.417, 23.984], [8.104, 0.935, 27.225], [3.76, 7.004, 19.33], [-0.927, 0.938, 25.834], [1.601, 4.429, 25.636], [0.186, 6.183, 26.118], [5.208, 4.213, 22.021], [3.068, 8.456, 23.132], [-0.928, 4.433, 25.832], [-0.263, 4.97, 19.079], [7.87, 8.372, 18.492], [3.239, 0.613, 22.465], [3.26, 8.486, 17.91], [8.538, 1.276, 22.561], [8.814, -0.251, 20.272], [3.029, 2.755, 23.958], [2.663, 10.061, 13.735], [2.342, 1.888, 15.196], [5.704, 5.077, 12.457], [4.652, 5.578, 15.887], [0.14, 0.719, 14.113], [2.05, 9.774, 17.763], [7.597, 8.164, 16.723], [5.648, 6.905, 19.4], [0.719, 6.23, 18.497], [1.769, 0.984, 13.911], [0.413, 4.993, 23.414], [3.63, 8.587, 20.68], [3.037, 5.594, 23.609], [4.909, 3.938, 15.727], [9.662, 1.089, 17.929], [8.42, 4.021, 22.752], [2.463, 0.861, 18.281], [2.02, 4.272, 23.507], [1.607, 9.828, 16.144], [7.025, 1.102, 18.548], [4.041, 3.062, 16.971], [8.568, 1.087, 19.18], [2.372, 6.443, 20.873], [3.486, 5.087, 18.728], [7.59, 6.494, 16.333], [4.389, 3.478, 14.01], [0.726, 9.276, 18.616], [1.981, 7.818, 21.921], [0.981, 3.598, 18.922]]}, "run_times": ["melt and quench of 2 cells with the learned potential PET-MAD, 64 runs (180 atoms): 2,883 to 8,793 s each on 4 vCPUs (AMD EPYC, Intel Xeon).", "r²SCAN relaxation, 114 runs (180 atoms): 167 to 1,161 s each on 16 vCPUs (AMD EPYC, Intel Xeon).", "HSE06 single point, 4 runs (180 atoms): 916 to 1,909 s each on 16 vCPUs (AMD EPYC, Intel Xeon).", "r²SCAN relaxation (180 atoms): 895 s on 16 vCPUs (AMD EPYC)."]}